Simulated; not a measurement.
{"material": "amorphous SiO₂/largely crystalline HfO₂ with an oxide layer of 75% Nb and 25% Lu", "family": "dipole layers between amorphous silica and largely crystalline hafnia", "design": {"dopant": "Lu", "codopant": "Nb", "share": 75}, "added_cations_1e14_per_cm2": {"Lu": 1.81, "Nb": 5.44}, "method": "Learned potentials made this structure. NEP89 quenched the two films, and PET-MAD relaxed them, and then, with every mass set to 25 u, melted the middle of the stack at 5000 K, held it at 3200 K for 4.5 ps, cooled it to 1400 K in 9 ps and then to 100 K, and relaxed it. r²SCAN at 500 eV (PAW, Γ point, dipole correction) then relaxed it for up to 12 steps, towards 0.12 eV/Å. Atoms tagged 0 stayed where the potentials put them, and those tagged 2 moved as one body. The undoped stacks' and crystalline oxides' values were calculated beforehand in the DFT code, with the same PAW files. A threshold shift is the vacuum step of a blank, which is the same stack with a layer of HfO₂, less this stack's.", "check_against_measurements": "This method missed its check: for six elements, differences between mean shifts were 0.32 V off, where 0.25 was allowed and predicting no change gives 0.44. That supports a large change's direction, and not its size. The other quantities are unchecked. No measured shift was compared for Lu. No measured shift was compared for Nb.", "limits": "There is no silicon channel, gate metal or fixed charge, and the layer was put at the interface by hand. The potentials have no explicit long-range electrostatics. PET-MAD's energies favour large dipoles more than r²SCAN's do, so it probably exaggerates differences between layers. The slab's free faces can set its gap. The melt's height is fixed by an assumed volume for each oxide, which the added thickness mostly repeats.", "note": "This is one small glass. Its step scatters from glass to glass by 0.6 to 1.2 V, depending on the layer, so only the mean of many is a prediction. A state's shares are as the DFT code divides it among the atoms, and another division would give other shares.", "zero_of_the_shifts": "The blank only adds HfO₂ to HfO₂, which should shift nothing, yet its vacuum step lies 0.26 ± 0.05 V from that of the stack with no layer, for an unknown cause. So the zero of these shifts is unsure by about that much, and those from the blank were mostly more negative than the measured ones. This layer's mean shift is negative from the blank and positive from the stack with no layer, so the calculation doesn't show which way it moves a threshold.", "threshold_shift_of_all_cells_V": {"mean": -0.07, "standard_error": 0.066, "cells": 128, "mean_from_the_stack_with_no_layer": 0.194}, "r2SCAN": {"vacuum_step_hafnia_less_silica_eV": -1.686, "slab_gap_eV": 3.319, "highest_filled_state_shares": {"Si": 0.03, "O": 0.96, "Hf": 0.0, "Nb": 0.0, "Lu": 0.0}, "lowest_empty_state_shares": {"Si": 0.0, "O": 0.34, "Hf": 0.06, "Nb": 0.59, "Lu": 0.01}, "threshold_shift_V": 0.081, "largest_force_left_eV_per_angstrom": 0.115, "dopants": {"Lu": {"effective_coordination_number": 5.11, "oxygen_bond_angstrom": 2.184, "share_of_its_oxygens_on_Si": 0.45, "share_of_its_oxygens_on_Hf": 0.45}, "Nb": {"effective_coordination_number": 4.38, "oxygen_bond_angstrom": 1.9, "share_of_its_oxygens_on_Si": 0.38, "share_of_its_oxygens_on_Hf": 0.5}}, "Si_O_Si_bridges": 39, "oxygens_on_one_Si": 17, "O_O_bonds": 0}, "structure_from_the_learned_potentials": {"cell_angstrom": [10.5, 10.5, 30.0], "elements": "Si Si O O Si O O Si O Si Si Si O O O O Si Si O O O O Si O O O O O Si O Si O O O O O Si O Si O Si O O O O O O O O O Si O Si Si Si Si O Si O O O O O Si Si O O O O O O Si O Hf O Hf O O O O O O O O O Hf O Hf Hf O O O O O O Hf Hf O Hf Hf O O O O O O Hf Hf O Hf Hf Hf O O Hf O Hf O O Hf O Hf O O Hf Hf O Hf O O O O O O Hf O O O O Hf O Hf O O O O O O O O O Nb O Lu O O O Nb Lu Nb O O O Nb Nb O O O O Nb", "tags": "01100001000110100010110101011010010101101011100000010111000111101101010122212111112121121221121211112112222111212221222222221211222111221122111111111111111111111111111111", "positions_angstrom": [[4.136, 7.156, 6.548], [6.618, 9.818, 12.003], [0.99, 3.266, 12.757], [8.192, 3.64, 8.866], [0.783, 10.255, 6.2], [3.46, 0.611, 9.232], [5.888, 6.121, 8.767], [3.935, 5.403, 12.557], [10.328, 5.417, 8.145], [1.398, 2.364, 6.694], [1.23, 7.497, 6.119], [5.653, 0.036, 16.211], [7.578, 9.187, 10.833], [1.045, 3.868, 6.27], [2.17, 3.825, 10.39], [9.166, 0.664, 9.065], [3.33, 0.616, 7.625], [4.938, 7.411, 9.163], [3.93, 4.147, 16.234], [4.761, 0.127, 7.085], [8.622, 2.249, 14.358], [5.024, 6.197, 13.39], [5.347, 4.935, 7.744], [5.732, 1.1, 15.048], [4.253, 4.158, 8.654], [6.126, 8.634, 13.015], [7.31, 9.97, 7.301], [1.501, 6.589, 9.958], [8.952, 8.305, 10.88], [4.71, 5.647, 6.429], [0.769, 3.734, 11.213], [0.608, 2.029, 8.074], [0.932, 1.259, 5.564], [2.307, 2.48, 15.095], [3.703, 7.352, 8.107], [4.5, 4.843, 11.168], [5.804, 9.42, 7.369], [4.358, 2.376, 10.762], [9.528, 5.904, 12.396], [8.168, 1.87, 6.92], [9.738, 2.242, 9.093], [9.794, 10.191, 6.796], [7.609, 0.278, 12.905], [2.657, 0.653, 11.868], [2.62, 6.328, 12.315], [0.265, 6.257, 5.676], [1.03, 7.616, 7.748], [5.348, 8.243, 6.301], [2.071, 10.156, 7.218], [5.714, 8.797, 8.873], [7.937, 3.423, 7.293], [10.325, 2.599, 10.532], [8.584, 0.428, 7.543], [1.895, 3.629, 14.027], [3.804, 3.771, 10.171], [2.562, 7.278, 10.958], [6.418, 3.913, 7.116], [10.377, 4.962, 6.583], [2.784, 7.264, 5.691], [4.16, 7.375, 10.567], [8.544, 6.967, 11.699], [10.393, 5.087, 11.264], [10.289, 0.515, 13.381], [0.256, 6.779, 8.914], [3.913, 0.809, 10.808], [5.284, 0.033, 11.342], [2.973, 2.084, 6.995], [9.528, 7.685, 9.469], [0.846, 8.879, 5.349], [5.704, 9.029, 15.648], [8.918, 4.305, 6.338], [8.79, 0.662, 13.964], [3.416, 0.372, 24.587], [10.035, 7.37, 23.124], [5.902, 2.12, 22.824], [3.328, 5.61, 20.464], [5.899, 5.62, 22.831], [10.035, 7.452, 20.972], [2.115, 7.093, 19.846], [7.689, 4.18, 19.998], [5.222, 5.739, 19.392], [9.101, 1.598, 18.428], [0.65, 9.118, 22.831], [1.38, 4.8, 15.005], [0.648, 5.621, 22.837], [5.949, 7.675, 19.55], [6.168, 4.131, 17.542], [2.122, 2.121, 24.216], [2.264, 10.146, 17.328], [8.664, 3.869, 24.592], [8.625, 2.126, 22.628], [3.333, 4.855, 18.427], [6.832, 1.789, 19.981], [3.378, 2.127, 22.632], [9.896, 3.827, 20.988], [10.035, 3.87, 23.12], [8.773, 2.209, 20.416], [7.547, 7.151, 20.592], [5.886, 3.582, 19.514], [5.543, 0.354, 19.158], [5.9, 9.119, 22.828], [4.446, 2.107, 19.051], [4.573, 3.861, 20.986], [3.376, 9.118, 22.635], [3.413, 3.87, 24.59], [8.622, 5.619, 22.635], [2.121, 5.619, 24.22], [0.767, 7.495, 18.312], [8.803, 4.65, 16.156], [3.109, 9.218, 20.53], [2.121, 9.118, 24.219], [8.768, 9.006, 20.532], [8.664, 0.373, 24.582], [8.662, 7.37, 24.594], [7.37, 9.118, 24.216], [9.425, 9.149, 18.522], [10.038, 0.37, 23.115], [6.223, 3.869, 24.641], [3.373, 5.619, 22.634], [7.372, 2.121, 24.212], [3.413, 7.369, 24.588], [4.788, 0.371, 23.117], [6.225, 0.372, 24.641], [0.973, 3.868, 24.647], [8.98, 5.647, 20.521], [7.37, 5.619, 24.218], [9.947, 7.591, 16.416], [2.066, 4.047, 16.952], [0.975, 0.371, 24.642], [0.972, 7.372, 24.651], [6.222, 7.37, 24.644], [6.945, 9.486, 19.834], [4.617, 0.085, 20.964], [2.17, 0.78, 20.57], [4.784, 3.87, 23.116], [8.624, 9.116, 22.633], [9.524, 0.371, 20.942], [1.89, 2.492, 18.299], [0.65, 2.122, 22.828], [4.785, 7.368, 23.118], [1.649, 9.408, 19.028], [8.447, 6.455, 16.9], [4.448, 7.476, 21.018], [10.384, 6.597, 13.513], [3.396, 4.059, 13.384], [8.642, 10.442, 15.443], [8.525, 4.759, 12.999], [9.518, 6.237, 18.66], [6.632, 6.951, 17.746], [0.456, 0.33, 16.818], [7.408, 6.698, 15.046], [4.914, 5.477, 17.34], [6.232, 3.946, 14.552], [1.076, 7.055, 15.1], [6.77, 0.207, 17.419], [4.632, 6.698, 15.946], [1.977, 8.346, 16.747], [2.743, 2.415, 20.037], [4.539, 2.726, 14.808], [9.185, 0.13, 17.309], [4.21, 0.289, 17.029], [2.028, 4.03, 20.644], [2.122, 8.76, 11.255], [5.854, 7.499, 14.534], [8.019, 3.98, 14.585], [10.111, 9.161, 11.598], [1.299, 5.859, 17.278], [1.614, 8.961, 13.946], [4.428, 9.045, 18.951], [1.174, 9.911, 12.492]]}, "structure_after_r2SCAN": {"cell_angstrom": [10.5, 10.5, 30.0], "elements": "Si Si O O Si O O Si O Si Si Si O O O O Si Si O O O O Si O O O O O Si O Si O O O O O Si O Si O Si O O O O O O O O O Si O Si Si Si Si O Si O O O O O Si Si O O O O O O Si O Hf O Hf O O O O O O O O O Hf O Hf Hf O O O O O O Hf Hf O Hf Hf O O O O O O Hf Hf O Hf Hf Hf O O Hf O Hf O O Hf O Hf O O Hf Hf O Hf O O O O O O Hf O O O O Hf O Hf O O O O O O O O O Nb O Lu O O O Nb Lu Nb O O O Nb Nb O O O O Nb", "tags": "01100001000110100010110101011010010101101011100000010111000111101101010122212111112121121221121211112112222111212221222222221211222111221122111111111111111111111111111111", "positions_angstrom": [[4.136, 7.156, 6.548], [6.673, 9.92, 11.913], [0.997, 3.335, 12.727], [8.192, 3.64, 8.866], [0.783, 10.255, 6.2], [3.46, 0.611, 9.232], [5.888, 6.121, 8.767], [3.929, 5.47, 12.537], [10.328, 5.417, 8.145], [1.398, 2.364, 6.694], [1.23, 7.497, 6.119], [5.67, 0.159, 15.987], [7.59, 9.231, 10.749], [1.045, 3.868, 6.27], [2.148, 3.847, 10.358], [9.166, 0.664, 9.065], [3.33, 0.616, 7.625], [4.938, 7.411, 9.163], [3.937, 4.245, 16.185], [4.761, 0.127, 7.085], [8.656, 2.328, 14.335], [5.055, 6.28, 13.31], [5.347, 4.935, 7.744], [5.823, 1.11, 14.729], [4.253, 4.158, 8.654], [6.212, 8.757, 12.965], [7.31, 9.97, 7.301], [1.504, 6.579, 9.954], [8.946, 8.332, 10.836], [4.71, 5.647, 6.429], [0.746, 3.763, 11.179], [0.608, 2.029, 8.074], [0.932, 1.259, 5.564], [2.308, 2.502, 15.04], [3.703, 7.352, 8.107], [4.463, 4.892, 11.145], [5.804, 9.42, 7.369], [4.356, 2.418, 10.745], [9.465, 5.902, 12.335], [8.168, 1.87, 6.92], [9.729, 2.246, 9.085], [9.794, 10.191, 6.796], [7.684, 0.417, 12.732], [2.691, 0.689, 11.845], [2.613, 6.415, 12.324], [0.265, 6.257, 5.676], [1.03, 7.616, 7.748], [5.348, 8.243, 6.301], [2.071, 10.156, 7.218], [5.714, 8.797, 8.873], [7.937, 3.423, 7.293], [10.324, 2.598, 10.522], [8.584, 0.428, 7.543], [1.908, 3.673, 13.994], [3.78, 3.802, 10.163], [2.547, 7.329, 10.929], [6.418, 3.913, 7.116], [10.377, 4.962, 6.583], [2.784, 7.264, 5.691], [4.152, 7.406, 10.563], [8.513, 7.008, 11.66], [10.345, 5.102, 11.204], [10.329, 0.619, 13.282], [0.256, 6.779, 8.914], [3.934, 0.85, 10.783], [5.319, 0.098, 11.282], [2.973, 2.084, 6.995], [9.532, 7.699, 9.441], [0.846, 8.879, 5.349], [5.72, 9.101, 15.599], [8.918, 4.305, 6.338], [8.82, 0.765, 13.845], [3.466, 0.651, 24.402], [10.086, 7.649, 22.939], [5.952, 2.399, 22.639], [3.356, 5.876, 20.289], [5.95, 5.898, 22.646], [10.094, 7.725, 20.802], [2.184, 7.384, 19.666], [7.754, 4.448, 19.836], [5.241, 5.984, 19.229], [9.071, 1.83, 18.241], [0.701, 9.397, 22.647], [1.408, 4.851, 14.969], [0.698, 5.9, 22.652], [6.016, 7.915, 19.344], [6.231, 4.319, 17.418], [2.173, 2.4, 24.031], [2.236, 10.507, 17.07], [8.715, 4.148, 24.408], [8.675, 2.404, 22.443], [3.359, 5.066, 18.325], [6.915, 2.046, 19.869], [3.428, 2.406, 22.447], [9.968, 4.101, 20.806], [10.086, 4.149, 22.936], [8.86, 2.478, 20.22], [7.611, 7.414, 20.391], [5.959, 3.816, 19.38], [5.662, 0.616, 19.026], [5.951, 9.398, 22.644], [4.538, 2.342, 18.88], [4.614, 4.096, 20.823], [3.427, 9.397, 22.45], [3.464, 4.148, 24.405], [8.673, 5.898, 22.451], [2.172, 5.898, 24.036], [0.847, 7.785, 18.089], [8.838, 4.758, 16.068], [3.17, 9.493, 20.32], [2.172, 9.397, 24.034], [8.838, 9.274, 20.352], [8.715, 0.652, 24.398], [8.713, 7.649, 24.409], [7.421, 9.397, 24.032], [9.486, 9.395, 18.334], [10.089, 0.649, 22.93], [6.273, 4.148, 24.457], [3.423, 5.898, 22.449], [7.423, 2.4, 24.028], [3.463, 7.648, 24.404], [4.839, 0.65, 22.933], [6.276, 0.651, 24.457], [1.023, 4.147, 24.463], [9.048, 5.912, 20.339], [7.421, 5.898, 24.034], [9.983, 7.747, 16.233], [2.088, 4.221, 16.921], [1.026, 0.65, 24.457], [1.023, 7.651, 24.467], [6.273, 7.649, 24.46], [7.028, 9.738, 19.658], [4.676, 0.393, 20.795], [2.218, 0.988, 20.492], [4.835, 4.148, 22.932], [8.675, 9.395, 22.449], [9.587, 0.642, 20.765], [2.015, 2.632, 18.229], [0.701, 2.401, 22.644], [4.836, 7.647, 22.933], [1.748, 9.724, 18.797], [8.512, 6.597, 16.746], [4.518, 7.748, 20.828], [10.33, 6.537, 13.483], [3.419, 4.128, 13.384], [8.634, 10.478, 15.281], [8.427, 4.772, 12.899], [9.618, 6.469, 18.493], [6.709, 7.127, 17.589], [0.407, 0.643, 16.6], [7.427, 6.767, 14.918], [4.937, 5.629, 17.203], [6.214, 3.978, 14.583], [1.122, 7.143, 14.958], [6.76, 0.44, 17.208], [4.598, 6.829, 15.828], [1.938, 8.677, 16.52], [2.901, 2.612, 20.024], [4.525, 2.714, 14.818], [9.166, 0.348, 17.121], [4.186, 0.584, 16.652], [2.106, 4.228, 20.504], [2.091, 8.823, 11.115], [5.885, 7.599, 14.43], [8.003, 4.052, 14.538], [10.093, 9.176, 11.579], [1.428, 6.125, 17.127], [1.634, 8.996, 13.794], [4.53, 9.351, 18.764], [1.17, 9.979, 12.384]]}, "run_times": ["melt and quench of 2 cells with the learned potential PET-MAD, 64 runs (170 atoms): 2,197 to 5,024 s each on 4 vCPUs (AMD EPYC, Intel Xeon).", "r²SCAN relaxation, 128 runs (170 atoms): 110 to 1,292 s each on 16 vCPUs (AMD EPYC, Intel Xeon).", "HSE06 single point, 4 runs (170 atoms): 473 to 808 s each on 16 vCPUs (AMD EPYC, Intel Xeon)."]}